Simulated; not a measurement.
{"formula": "Ba5PdP", "space_group": "P2_1/m", "property": "relaxed structure and formation energy", "method": {"name": "r²SCAN+rVV10", "program": "dft", "known_error": "On layered crystals in our tests, it missed measured formation enthalpies by 0.08 eV per atom and volumes by 1.9% on average. Its competing phases and elements may have used any of our builds. Put on one zero, their energies agreed within 0.13 meV per atom in nine of ten, but about one magnetic run in fifty ended in another state."}, "notes": ["A learned potential took the relaxation's first steps, and DFT finished it. No distortion of lower symmetry was looked for, except any that an order of spins or orbitals brings, so the crystal may be unstable against one.", "In our tests the cohesive energies of 22 transition metals missed by 0.4 eV per atom on average, and a compound carries its elements' errors in proportion.", "The states at the Fermi level are averaged over about 0.1 eV.", "A label such as Ba1 counts that element's sites, in the structure's order.", "The formation energy is relative to bcc Ba, fcc Pd (ferromagnetic in r²SCAN+rVV10, unlike the real metal; the moments lower that metal by about 10 meV per Pd atom) and black P (measured enthalpies usually start from red P or else from white P, which lies higher).", "Our list of phases has no other structure of this formula, so none was compared."], "caution": "Some of these results are doubtful; see the notes after them.", "structure": {"cell": {"a": 8.551, "b": 4.497, "c": 17.078, "beta": 90.16}, "sites": [["Ba", "2e", 0.0729, 0.25, 0.2142], ["Ba", "2e", 0.1298, 0.25, 0.5907], ["Ba", "2e", 0.394, 0.25, 0.7892], ["Ba", "2e", 0.6191, 0.25, 0.5864], ["Ba", "2e", 0.7815, 0.25, -0.0003], ["Pd", "2e", 0.6353, 0.25, 0.3709], ["P", "2e", 0.0859, 0.25, 0.8878]], "relaxed_in": "r²SCAN+rVV10", "before_relaxation": {"source": "a calculated one from the Alexandria database", "space_group": "P2_1/m", "cell": {"a": 8.688, "b": 4.527, "c": 17.31, "beta": 90.19}, "sites": [["Ba", "2e", 0.0825, 0.25, 0.2125], ["Ba", "2e", 0.1313, 0.25, 0.5905], ["Ba", "2e", 0.3854, 0.25, 0.789], ["Ba", "2e", 0.6212, 0.25, 0.5829], ["Ba", "2e", 0.784, 0.25, 0.0024], ["Pd", "2e", 0.6283, 0.25, 0.3682], ["P", "2e", 0.0785, 0.25, 0.8874]]}}, "values": {"formation_energy_eV_per_atom": -0.591, "energy_above_hull_meV_per_atom": 48, "cohesive_energy_eV_per_atom": 3.32, "band_gap_eV": 0.0, "states_at_fermi_level_per_eV_per_atom": 0.57, "unenhanced_sommerfeld_coefficient_mJ_per_K2_per_mol_of_atoms": 1.33, "density_g_per_cm3": 4.17, "volume_Å3_per_atom": 46.9, "magnetic_order": "antiferromagnetic", "kind_of_order_is_decided_in_this_method": true, "net_moment_μB_per_formula_unit": 0.0, "dimensions_of_bonding": 2, "is_polar": false, "nearest_neighbours_Å": {"Ba–Pd": 3.08, "Ba–P": 3.13}, "neighbours": {"Ba1": "2 P at 3.15 Å (91° apart)", "Ba2": "2 Pd at 3.08 Å (94° apart)", "Ba3": "1 P at 3.13 Å, 2 Pd at 3.55 Å and 2 Ba at 3.97 and 4.07 Å", "Ba4": "3 Pd (2 at 3.21 and 1 at 3.68 Å, the nearest two 89° apart) and 1 Ba at 3.97 Å", "Ba5": "3 P (2 at 3.17 and 1 at 3.23 Å) [BaP₃, with angles of 90 and 94°]", "Pd": "7 Ba at 3.08 to 3.68 Å", "P": "6 Ba at 3.13 to 3.23 Å [PBa₆ octahedron, angles 86 to 94°]"}, "lowest_mixture_of_other_formulas": [{"formula": "Ba10Pd3", "space_group": "C2", "share_of_atoms": 0.619, "formation_energy_eV_per_atom": -0.3, "structure_is_from": "our own calculations"}, {"formula": "Ba5P3", "space_group": "P6_3/mcm", "share_of_atoms": 0.381, "formation_energy_eV_per_atom": -1.191, "structure_is_by_analogy": true}], "energy_above_that_mixture_meV_per_atom": 48}, "notes_on_the_results": {"notes": ["The hull is built from a list of measured and predicted phases of these elements, in the same method. Most of those were relaxed by a learned potential and then loosely by DFT, which in a few left the potential's cell as it was. Unlike the crystal, the competing phases and elements weren't searched for opposed orders of spins that no one atom holds, which could lower some of them.", "Through its 2 P, Ba1 shares an edge with 1 Ba, and corners with 8 Ba (Ba–P–Ba 89 to 175°). Through its 1 P, Ba3 shares corners with 5 Ba (Ba–P–Ba 91 to 176°). Through its 3 P, Ba5 shares edges with 3 Ba, and corners with 9 Ba (Ba–P–Ba 89 to 176°). That count leaves out Pd.", "The strongest bonds, judged by their lengths, form layers, and the shortest contact between those is Ba–Ba at 4.37 Å.", "Each spin is spread over several atoms or lies between them. The spin density's absolute value adds up to 1.90 μB per formula unit, and the moments within atomic spheres, without their signs, to 0.08. The state that counts as parallel spins has a net moment of 0.63 μB per formula unit, though part of that state's own spin density is opposed, so that its absolute value adds up to 2.03. DFT often gives a metal weak moments that the real one lacks, so this one's may not be real.", "Against the structure on which the magnetic orders were first compared, the lowest one's relaxation strains the crystal by up to 2.3% and shifts atoms by up to 0.07 Å.", "The Ba–Ba contact of 4.37 Å isn't counted as a bond, but is at most 5% longer than the bonds in Ba metal, so the crystal's bonding may well be three-dimensional after all."]}, "run_times": {"relaxation_and_ground_state": ["The learned potential PET-MAD, first guess at the structure, which DFT may not use (14 atoms): 15 s on 4 vCPUs (AMD EPYC).", "r²SCAN+rVV10 single point, 11 runs: from 10 s (14 atoms, 18 k-points, spin-polarised) to 6.0 min (28 atoms, 24 k-points, spin-polarised, light settings) on 16 vCPUs, summing to 14 min.", "r²SCAN+rVV10 relaxation, 4 runs (14 atoms): from 13 s (128 k-points, 2 steps) to 3.2 min (70 k-points, spin-polarised, 6 steps) on 16 vCPUs, summing to 6.4 min.", "r²SCAN+rVV10 single point, 26 runs (spin-polarised): from 17 s (14 atoms, 32 k-points, light settings) to 8.0 min (28 atoms, 160 k-points) on 16 vCPUs (Intel Xeon), summing to 51 min.", "r²SCAN+rVV10 relaxation, 2 runs (28 atoms, spin-polarised): 2.0 min (36 k-points, 7 steps) and 2.3 min (64 k-points, 2 steps) on 16 vCPUs (Intel Xeon).", "r²SCAN+rVV10 single point with band energies (28 atoms, 64 k-points, bands at 86 k-points, spin-polarised): 6.9 min on 16 vCPUs (Intel Xeon).", "Together these used 22 vCPU-hours."]}}